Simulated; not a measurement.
{"material": "amorphous SiO₂/largely crystalline HfO₂ with an oxide layer of 75% Nb and 25% Mo", "family": "dipole layers between amorphous silica and largely crystalline hafnia", "design": {"dopant": "Mo", "codopant": "Nb", "share": 75}, "added_cations_1e14_per_cm2": {"Mo": 1.81, "Nb": 5.44}, "method": "Learned potentials made this structure. NEP89 quenched the two films, and PET-MAD relaxed them, and then, with every mass set to 25 u, melted the middle of the stack at 5000 K, held it at 3200 K for 4.5 ps, cooled it to 1400 K in 9 ps and then to 100 K, and relaxed it. r²SCAN at 500 eV (PAW, Γ point, dipole correction) then relaxed it for up to 12 steps, towards 0.12 eV/Å. Atoms tagged 0 stayed where the potentials put them, and those tagged 2 moved as one body. The undoped stacks' and crystalline oxides' values were calculated beforehand in the DFT code, with the same PAW files. A threshold shift is the vacuum step of a blank, which is the same stack with a layer of HfO₂, less this stack's.", "check_against_measurements": "This method missed its check: for six elements, differences between mean shifts were 0.32 V off, where 0.25 was allowed and predicting no change gives 0.44. That supports a large change's direction, and not its size. The other quantities are unchecked. No measured shift was compared for Mo. No measured shift was compared for Nb.", "limits": "There is no silicon channel, gate metal or fixed charge, and the layer was put at the interface by hand. The potentials have no explicit long-range electrostatics. PET-MAD's energies favour large dipoles more than r²SCAN's do, so it probably exaggerates differences between layers. The slab's free faces can set its gap. The melt's height is fixed by an assumed volume for each oxide, which the added thickness mostly repeats.", "note": "This is one small glass. Its step scatters from glass to glass by 0.6 to 1.2 V, depending on the layer, so only the mean of many is a prediction. A state's shares are as the DFT code divides it among the atoms, and another division would give other shares.", "zero_of_the_shifts": "The blank only adds HfO₂ to HfO₂, which should shift nothing, yet its vacuum step lies 0.26 ± 0.05 V from that of the stack with no layer, for an unknown cause. So the zero of these shifts is unsure by about that much, and those from the blank were mostly more negative than the measured ones. This layer's mean shift is negative from the blank and positive from the stack with no layer, so the calculation doesn't show which way it moves a threshold.", "threshold_shift_of_all_cells_V": {"mean": -0.178, "standard_error": 0.065, "cells": 124, "mean_from_the_stack_with_no_layer": 0.084}, "r2SCAN": {"vacuum_step_hafnia_less_silica_eV": -0.589, "slab_gap_eV": 2.587, "highest_filled_state_shares": {"O": 0.94, "Si": 0.0, "Hf": 0.05, "Nb": 0.01, "Mo": 0.0}, "lowest_empty_state_shares": {"O": 0.36, "Si": 0.0, "Hf": 0.01, "Nb": 0.15, "Mo": 0.48}, "threshold_shift_V": -0.145, "largest_force_left_eV_per_angstrom": 0.073, "dopants": {"Mo": {"effective_coordination_number": 3.83, "oxygen_bond_angstrom": 1.769, "share_of_its_oxygens_on_Si": 0.12, "share_of_its_oxygens_on_Hf": 0.12}, "Nb": {"effective_coordination_number": 4.82, "oxygen_bond_angstrom": 1.924, "share_of_its_oxygens_on_Si": 0.12, "share_of_its_oxygens_on_Hf": 0.5}}, "Si_O_Si_bridges": 46, "oxygens_on_one_Si": 4, "O_O_bonds": 0}, "structure_from_the_learned_potentials": {"cell_angstrom": [10.5, 10.5, 30.0], "elements": "O O Si O O O O O O O Si O O O Si Si O O Si Si O O Si Si O O Si O Si Si O Si Si Si Si Si O Si Si O Si O Si O O O O O Si O O O O O O Si O O O O O O O Si O O Si O O O O O O Hf Hf Hf O O O Hf O O O O O Hf O O O Hf Hf Hf O O O Hf O O O O O Hf O O O O O O O Hf O O O O Hf O Hf O O Hf Hf O O O Hf O O O O O Hf O Hf Hf Hf Hf O Hf O O O Hf O Hf O O O O O Nb Nb O O O Nb O O O O O O O Mo Nb O O Nb O O Mo Nb O O", "tags": "10100010110100101111011010000011100011111111101011110000100000100001011122112221211122111112122221211212212122121111121221112222222111121112222111111111111111111111111111111", "positions_angstrom": [[8.27, 8.821, 9.908], [10.096, 2.97, 6.034], [0.935, 9.57, 11.15], [10.276, 7.886, 8.157], [8.275, 9.634, 7.514], [0.673, 5.413, 7.276], [8.387, 4.938, 10.347], [6.567, 9.819, 5.369], [1.135, 6.304, 9.668], [0.883, 0.429, 11.998], [7.968, 6.648, 6.383], [6.208, 6.223, 13.236], [10.433, 0.871, 7.579], [6.603, 4.826, 8.375], [6.195, 7.253, 11.949], [10.237, 1.318, 6.024], [2.942, 3.415, 15.04], [3.584, 1.082, 14.152], [8.427, 1.716, 11.976], [1.814, 5.154, 10.569], [8.426, 7.992, 5.527], [4.264, 1.919, 11.01], [5.453, 2.809, 11.756], [3.906, 7.888, 7.933], [2.849, 6.184, 11.369], [9.047, 0.356, 5.4], [1.273, 0.52, 8.41], [5.052, 3.951, 6.553], [8.095, 9.594, 5.901], [8.754, 8.41, 8.466], [8.843, 9.874, 15.848], [3.418, 7.715, 11.045], [3.303, 2.494, 9.8], [2.573, 0.771, 5.87], [4.541, 2.48, 7.004], [5.128, 10.182, 6.034], [2.272, 8.756, 11.503], [0.646, 1.512, 13.169], [8.576, 9.081, 11.457], [7.469, 8.214, 12.266], [6.816, 5.058, 9.965], [4.74, 7.948, 11.969], [3.257, 2.611, 13.683], [2.844, 4.024, 10.059], [3.32, 8.955, 14.894], [2.347, 10.496, 7.305], [9.592, 2.032, 13.097], [4.578, 6.407, 7.784], [9.553, 3.841, 10.069], [0.424, 4.285, 10.868], [6.352, 6.503, 10.533], [8.992, 2.422, 10.627], [7.896, 7.128, 7.952], [5.435, 1.147, 6.716], [3.135, 2.264, 6.208], [9.962, 4.317, 6.996], [8.354, 0.121, 11.815], [4.354, 2.448, 8.611], [2.32, 7.533, 7.694], [6.473, 6.124, 6.026], [8.878, 5.3, 6.273], [1.109, 0.936, 5.189], [3.923, 8.171, 9.545], [0.96, 6.769, 8.17], [9.624, 3.639, 8.443], [4.681, 8.892, 6.919], [5.628, 5.337, 7.177], [1.973, 1.69, 9.322], [3.78, 10.468, 5.11], [10.141, 8.69, 11.614], [1.833, 2.623, 12.873], [0.881, 9.925, 9.558], [5.781, 5.698, 22.879], [7.036, 2.196, 24.461], [8.979, 3.864, 19.095], [5.938, 2.001, 20.796], [8.504, 5.7, 23.066], [5.782, 2.196, 22.878], [5.744, 0.447, 24.835], [3.312, 7.599, 19.607], [5.742, 7.453, 24.835], [1.844, 0.49, 20.829], [2.034, 9.189, 19.146], [9.858, 4.185, 17.101], [0.489, 3.948, 24.827], [9.62, 7.448, 23.354], [9.832, 7.384, 21.16], [9.648, 9.278, 19.358], [5.28, 1.392, 18.951], [3.286, 0.354, 19.326], [8.73, 0.62, 19.698], [7.038, 9.195, 24.461], [7.712, 2.564, 20.123], [3.256, 2.199, 23.075], [5.784, 9.193, 22.877], [9.619, 3.948, 23.353], [0.49, 0.448, 24.828], [7.149, 7.544, 20.888], [8.506, 9.197, 23.067], [5.947, 5.323, 16.091], [0.815, 3.998, 19.194], [4.368, 7.451, 23.365], [7.141, 0.238, 20.9], [8.185, 7.446, 24.884], [2.931, 3.948, 24.887], [4.632, 7.483, 21.263], [5.743, 3.95, 24.836], [1.199, 9.187, 16.262], [8.183, 3.948, 24.879], [1.781, 9.197, 24.46], [9.882, 4.029, 21.174], [0.489, 7.448, 24.828], [7.493, 3.271, 17.647], [3.001, 0.602, 17.141], [6.0, 5.797, 20.735], [2.19, 4.167, 21.18], [1.002, 2.408, 20.704], [0.532, 5.692, 22.871], [7.624, 5.422, 19.593], [1.782, 5.696, 24.459], [7.038, 5.698, 24.46], [1.876, 7.515, 21.085], [4.559, 0.443, 21.223], [0.961, 0.873, 14.641], [9.619, 0.449, 23.355], [3.254, 9.201, 23.075], [2.93, 0.449, 24.89], [3.254, 5.7, 23.073], [0.529, 2.196, 22.873], [8.185, 0.447, 24.882], [4.37, 0.449, 23.366], [9.903, 0.427, 21.324], [8.626, 7.432, 19.447], [0.715, 9.241, 20.747], [5.928, 9.162, 20.744], [4.37, 3.951, 23.364], [10.07, 1.994, 19.227], [3.302, 4.248, 19.382], [5.003, 3.878, 20.964], [0.531, 9.193, 22.873], [8.502, 2.197, 23.066], [1.783, 2.198, 24.459], [2.928, 7.448, 24.888], [0.771, 5.688, 20.773], [9.982, 7.866, 14.412], [4.569, 9.223, 19.304], [7.769, 0.728, 17.847], [6.709, 8.044, 15.646], [8.394, 5.814, 14.983], [4.237, 4.222, 16.171], [7.198, 9.589, 16.958], [10.042, 5.998, 18.997], [5.9, 3.985, 10.755], [4.623, 5.903, 19.332], [2.567, 0.118, 15.453], [4.789, 3.595, 17.924], [3.636, 5.972, 15.238], [7.07, 8.77, 18.672], [6.866, 2.147, 12.26], [4.556, 3.333, 13.014], [2.747, 2.31, 19.462], [5.824, 0.139, 16.448], [6.822, 6.379, 14.977], [2.755, 7.436, 15.924], [5.414, 2.756, 15.708], [0.99, 6.661, 16.361], [0.783, 5.141, 17.591], [3.572, 7.611, 17.461], [9.001, 7.63, 17.208], [10.019, 8.486, 15.976], [6.158, 2.104, 17.357], [2.104, 6.003, 19.142], [2.599, 4.439, 17.297]]}, "structure_after_r2SCAN": {"cell_angstrom": [10.5, 10.5, 30.0], "elements": "O O Si O O O O O O O Si O O O Si Si O O Si Si O O Si Si O O Si O Si Si O Si Si Si Si Si O Si Si O Si O Si O O O O O Si O O O O O O Si O O O O O O O Si O O Si O O O O O O Hf Hf Hf O O O Hf O O O O O Hf O O O Hf Hf Hf O O O Hf O O O O O Hf O O O O O O O Hf O O O O Hf O Hf O O Hf Hf O O O Hf O O O O O Hf O Hf Hf Hf Hf O Hf O O O Hf O Hf O O O O O Nb Nb O O O Nb O O O O O O O Mo Nb O O Nb O O Mo Nb O O", "tags": "10100010110100101111011010000011100011111111101011110000100000100001011122112221211122111112122221211212212122121111121221112222222111121112222111111111111111111111111111111", "positions_angstrom": [[8.297, 8.819, 9.913], [10.096, 2.97, 6.034], [0.944, 9.621, 11.186], [10.276, 7.886, 8.157], [8.275, 9.634, 7.514], [0.673, 5.413, 7.276], [8.383, 4.947, 10.337], [6.567, 9.819, 5.369], [1.129, 6.297, 9.663], [0.926, 0.483, 12.04], [7.968, 6.648, 6.383], [6.196, 6.35, 13.383], [10.433, 0.871, 7.579], [6.603, 4.826, 8.375], [6.187, 7.265, 12.016], [10.237, 1.318, 6.024], [2.913, 3.782, 15.027], [3.538, 1.34, 14.403], [8.407, 1.737, 11.978], [1.808, 5.157, 10.574], [8.426, 7.992, 5.527], [4.241, 1.92, 11.017], [5.425, 2.81, 11.77], [3.906, 7.888, 7.933], [2.83, 6.199, 11.373], [9.047, 0.356, 5.4], [1.273, 0.52, 8.41], [5.052, 3.951, 6.553], [8.095, 9.594, 5.901], [8.754, 8.41, 8.466], [8.789, 10.164, 16.103], [3.414, 7.729, 11.052], [3.3, 2.498, 9.8], [2.573, 0.771, 5.87], [4.541, 2.48, 7.004], [5.128, 10.182, 6.034], [2.274, 8.779, 11.505], [0.647, 1.585, 13.198], [8.577, 9.103, 11.465], [7.465, 8.24, 12.264], [6.804, 5.048, 9.98], [4.732, 7.964, 11.976], [3.227, 2.811, 13.785], [2.841, 4.031, 10.059], [3.265, 9.227, 15.1], [2.347, 10.496, 7.305], [9.579, 2.067, 13.084], [4.578, 6.407, 7.784], [9.544, 3.845, 10.068], [0.418, 4.284, 10.863], [6.338, 6.462, 10.622], [8.963, 2.437, 10.623], [7.896, 7.128, 7.952], [5.435, 1.147, 6.716], [3.135, 2.264, 6.208], [9.962, 4.317, 6.996], [8.336, 0.146, 11.795], [4.354, 2.448, 8.611], [2.32, 7.533, 7.694], [6.473, 6.124, 6.026], [8.878, 5.3, 6.273], [1.109, 0.936, 5.189], [3.92, 8.173, 9.544], [0.96, 6.769, 8.17], [9.624, 3.639, 8.443], [4.681, 8.892, 6.919], [5.628, 5.337, 7.177], [1.969, 1.709, 9.298], [3.78, 10.468, 5.11], [10.147, 8.748, 11.657], [1.819, 2.718, 12.941], [0.88, 9.953, 9.582], [5.67, 6.047, 23.081], [6.925, 2.545, 24.663], [8.788, 4.2, 19.307], [5.772, 2.343, 20.992], [8.393, 6.049, 23.268], [5.671, 2.546, 23.08], [5.633, 0.796, 25.037], [3.164, 7.927, 19.795], [5.631, 7.802, 25.037], [1.7, 0.812, 21.005], [1.876, 9.506, 19.334], [9.708, 4.478, 17.35], [0.378, 4.298, 25.029], [9.509, 7.797, 23.556], [9.709, 7.721, 21.349], [9.484, 9.604, 19.566], [5.158, 1.703, 19.129], [3.142, 0.669, 19.501], [8.599, 0.97, 19.908], [6.927, 9.544, 24.663], [7.564, 2.897, 20.353], [3.145, 2.548, 23.277], [5.674, 9.542, 23.079], [9.508, 4.297, 23.555], [0.379, 0.797, 25.03], [7.014, 7.886, 21.073], [8.395, 9.546, 23.269], [5.85, 5.634, 16.3], [0.883, 4.261, 19.315], [4.257, 7.8, 23.567], [6.998, 0.567, 21.064], [8.075, 7.795, 25.086], [2.82, 4.297, 25.089], [4.502, 7.816, 21.455], [5.632, 4.3, 25.038], [1.125, 9.429, 16.426], [8.072, 4.297, 25.081], [1.67, 9.546, 24.662], [9.798, 4.368, 21.335], [0.378, 7.797, 25.03], [7.326, 3.567, 17.865], [2.846, 0.92, 17.346], [5.824, 6.134, 20.937], [2.079, 4.547, 21.372], [0.895, 2.748, 20.904], [0.421, 6.041, 23.073], [7.444, 5.752, 19.798], [1.671, 6.045, 24.661], [6.927, 6.047, 24.662], [1.757, 7.85, 21.295], [4.436, 0.775, 21.425], [0.906, 0.992, 14.694], [9.508, 0.798, 23.557], [3.143, 9.55, 23.277], [2.819, 0.798, 25.092], [3.144, 6.049, 23.275], [0.418, 2.545, 23.075], [8.074, 0.796, 25.084], [4.259, 0.798, 23.568], [9.776, 0.766, 21.517], [8.488, 7.732, 19.658], [0.57, 9.57, 20.941], [5.784, 9.499, 20.957], [4.26, 4.3, 23.566], [9.926, 2.376, 19.455], [3.121, 4.571, 19.503], [4.891, 4.222, 21.184], [0.42, 9.542, 23.075], [8.391, 2.546, 23.268], [1.672, 2.547, 24.661], [2.817, 7.797, 25.09], [0.664, 6.03, 20.978], [9.817, 8.144, 14.603], [4.427, 9.552, 19.504], [7.634, 1.013, 18.042], [6.699, 8.32, 15.738], [8.315, 6.048, 15.221], [4.125, 4.542, 16.291], [7.093, 9.884, 17.132], [9.87, 6.222, 19.24], [5.896, 3.949, 10.736], [4.441, 6.215, 19.534], [2.486, 0.362, 15.648], [4.619, 3.882, 18.058], [3.583, 6.296, 15.362], [6.924, 9.016, 18.797], [6.844, 2.156, 12.282], [4.541, 3.382, 13.01], [2.7, 2.625, 19.748], [5.711, 0.428, 16.619], [6.752, 6.628, 15.145], [2.656, 7.705, 16.104], [5.316, 3.08, 15.865], [0.879, 6.935, 16.507], [0.64, 5.451, 17.787], [3.461, 7.903, 17.645], [8.948, 7.885, 17.427], [9.928, 8.743, 16.174], [6.009, 2.395, 17.534], [1.912, 6.388, 19.275], [2.476, 4.799, 17.384]]}, "run_times": ["melt and quench of 2 cells with the learned potential PET-MAD, 64 runs (173 atoms): 2,499 to 8,274 s each on 4 vCPUs (AMD EPYC, Intel Xeon).", "r²SCAN relaxation, 127 runs (173 atoms): 129 to 1,338 s each on 16 vCPUs (AMD EPYC, Intel Xeon).", "HSE06 single point, 4 runs (173 atoms): 445 to 1,099 s each on 16 vCPUs (AMD EPYC, Intel Xeon)."]}